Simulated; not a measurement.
{"formula": "KNaCoCl4", "space_group": "P2_1/m", "property": "magnetic ground state among collinear orders", "method": {"name": "r²SCAN+U+rVV10 (U = 2.3 eV on Co)", "program": "dft", "known_error": "On oxides and halides with a U in our tests, it told rightly whether a magnet has a net moment or is an antiferromagnet in 158 of 184, missed measured ordered moments by 0.3 μB on average, and gave an order to 10 of 11 that really have none. Its competing phases and elements may have used any of our builds. Put on one zero, their energies agreed within 0.13 meV per atom in nine of ten, but about one magnetic run in fifty ended in another state."}, "notes": ["The moments are spins alone, and a site's is that within a sphere whose radius is about 0.4 of its atom's shortest bond.", "A label such as Cl1 counts that element's sites, in the structure's order.", "In our tests on five chlorides and bromides, the gap in r²SCAN with a U was up to 1.5 eV too narrow."], "caution": "Some of these results are doubtful; see the notes after them.", "structure": {"cell": {"a": 6.669, "b": 6.83, "c": 8.236, "beta": 107.2}, "sites": [["K", "2e", 0.2544, 0.25, 0.4434], ["Na", "2e", 0.2784, 0.25, 0.9442], ["Co", "2e", 0.7342, 0.25, 0.8233], ["Cl", "2e", 0.9248, 0.25, 0.637], ["Cl", "2e", 0.9525, 0.25, 0.0901], ["Cl", "4f", 0.4992, 0.4978, 0.2273]], "relaxed_in": "r²SCAN+U+rVV10 (U = 2.3 eV on Co)", "starting_structure": "a calculated one from the Alexandria database"}, "values": {"magnetic_order": "antiferromagnetic", "kind_of_order_is_decided_in_this_method": true, "net_moment_μB_per_formula_unit": 0.0, "site_moments_μB": {"Co": [2.57, -2.57], "Cl1": [0.04, -0.04], "Cl2": [0.04, -0.04], "Cl3": [0.05, -0.05]}, "list_of_orders": [{"order": "the ground state's order (spins opposed in half of the Co–Co pairs at 5.16 Å, half at 6.32 Å and all at 6.67 Å)", "energy_meV_per_magnetic_atom": -0.8}, {"order": "spins opposed in half of the Co–Co pairs at 5.16 Å, half at 6.32 Å and none at 6.67 Å", "energy_meV_per_magnetic_atom": -0.8}, {"order": "spins opposed in all of the Co–Co pairs at 5.16 Å, all at 6.32 Å and all at 6.67 Å", "energy_meV_per_magnetic_atom": -0.4}, {"order": "spins opposed in all of the Co–Co pairs at 5.16 Å, none at 6.32 Å and all at 6.67 Å", "energy_meV_per_magnetic_atom": -0.4}, {"order": "parallel spins", "energy_meV_per_magnetic_atom": 0}]}, "ground_state": {"method": "r²SCAN+U+rVV10", "program": "dft", "energy_above_hull_meV_per_atom": 41}, "notes_on_the_results": {"notes": ["By their coarse meshes of k-points, the list's energies can be several meV off.", "The lowest orders that were compared lie within 1 meV per magnetic atom of each other, so in this method the crystal would order only below about 10 K, if at all, unless other pairs of spins couple more strongly.", "Spins are opposed in half of the Co–Co pairs at 5.16 Å and in half at 5.94 Å. The spins form alternating (110) layers, 4.7 Å apart.", "This is the lowest state found from 11 collinear starts. The list's distances and energies, per Co, are from rougher runs with fewer k-points, on the structure relaxed from parallel spins. With the full k-points, and relaxed only where that promised a gain, this state lies 0.8 meV per Co below parallel spins. Relaxing this order promised next to no gain, so its structure is the one to which the parallel start relaxed. The list leaves out further states, from −0.3 up.", "The electrons with a U may settle in several states, and this is the lowest that a search found in this cell."]}}